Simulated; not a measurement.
{"formula": "ScTe", "space_group": "P-6m2", "property": "band gap", "method": {"name": "HSE06, without phonons or spin–orbit coupling", "program": "dft", "known_error": "In our tests HSE06 left no gap in two magnets that are measured to have one of about 1 eV or more."}, "notes": ["The calculation keeps the crystal's symmetry, so it could miss a gap that needs orbitals or charges to order, or atoms to pair.", "The remaining notes are on the crystal's structure and ground state.", "r²SCAN+rVV10 can give a metal moments that are too large, or that the real one lacks, and can choose the wrong order."], "caution": "The crystal's structure or ground state is in some doubt; see the notes after the results.", "structure": {"cell": {"a": 3.912, "c": 3.817}, "sites": [["Sc", "1a", 0, 0, 0], ["Te", "1d", "1/3", "2/3", 0.5]], "relaxed_in": "r²SCAN+rVV10", "starting_structure": "a calculated one from the Alexandria database"}, "values": {"band_gap_eV": 0.0, "sizes_of_the_largest_moments_within_atomic_spheres_μB": {"Sc": 0.48}}, "ground_state": {"method": "r²SCAN+rVV10", "program": "dft", "energy_above_hull_meV_per_atom": 57, "band_gap_eV": 0.0, "band_gap_with_spin_orbit_eV": 0.0, "magnetic_order": "ferromagnetic"}, "notes_on_the_results": {"notes": ["Neither spin has a gap at the Fermi level in HSE06.", "The remaining notes are on the crystal's structure and ground state.", "The crystal lies 57 meV per atom above another structure of this formula, one from the Materials Project in space group P6_3/mmc."]}, "run_times": {"this_property": ["HSE06 single point with band energies (2 atoms, 7×7×7 k-mesh, bands at 6 k-points, spin-polarised): 17 s on 16 vCPUs (AMD EPYC)."]}}